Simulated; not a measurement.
{"formula": "Sc2PdSi3", "space_group": "Fmmm", "property": "plasma frequency and Fermi velocity", "method": {"name": "r²SCAN", "program": "The DFT code and BoltzTraP2 26.3.1", "known_error": "In our tests on 28 metals, its plasma frequencies missed the measured ones by 13% in the median and were mostly too high, most of all in the magnets Fe and FeSn, at 1.7 and 2.6 times the measured."}, "notes": ["BoltzTraP2 interpolated the bands from 450 irreducible k-points. The sums over the Fermi surface are at 300 K, without spin–orbit coupling. The plasma frequency is Drude's, unscreened. All electrons are taken to have one mean free path λ, which isn't calculated. Correlations that make electrons heavier are left out."], "values": {"plasma_frequency_eV": 3.29, "rms_fermi_velocity_1e5_m_per_s": 3.98, "resistivity_times_mean_free_path_1e-16_ohm_m2": 19.0, "lowest_plasma_frequency_eV": 3.14, "highest_plasma_frequency_eV": 3.52, "resistivity_times_mean_free_path_along_best_axis_1e-16_ohm_m2": 16.5, "resistivity_times_mean_free_path_along_worst_axis_1e-16_ohm_m2": 21.5}, "structure": {"cell": {"a": 7.509, "b": 7.97, "c": 13.823}, "sites": [["Sc", "8f", 0.25, 0.25, 0.25], ["Sc", "8g", 0.2439, 0, 0], ["Pd", "8i", 0, 0, 0.3326], ["Si", "8i", 0, 0, 0.1652], ["Si", "16m", 0, 0.2503, 0.0829]], "relaxed_in": "r²SCAN", "starting_structure": "a calculated one from the Alexandria database"}, "ground_state": {"method": "r²SCAN", "program": "dft", "energy_above_hull_meV_per_atom": 40, "magnetic_order": "none"}, "notes_on_the_results": {"notes": ["The plasma frequency is 3.52 eV along b, 3.19 along c and 3.14 along a, with a root mean square of 3.29. On their own k-mesh, these sums have 0.45 states per eV and atom at the Fermi level.", "The resistivity times λ is 16.5 × 10⁻¹⁶ Ω m² along b, 19.6 along c and 21.5 along a, with a harmonic mean of 19.0."]}, "run_times": {"this_property": ["r²SCAN single point with band energies, 5 runs (12 atoms, 243 k-points): from 10 s (bands at 71 k-points) to 19 s (bands at 450 k-points) on 16 vCPUs (AMD EPYC), summing to 72 s.", "BoltzTraP2, band interpolation and Boltzmann transport, 3 runs (12 atoms): from 3 s (5 bands, 71 irreducible k-points) to 5 s (5 bands, 450 irreducible k-points) on 4 vCPUs (AMD EPYC), summing to 12 s.", "Together these used 20 vCPU-minutes."]}}